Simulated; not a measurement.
{"formula": "Sr14Sn3As12", "space_group": "R3", "property": "electronic permittivity and Born charges", "method": {"name": "HSE06 perturbation theory, with the ions held, on the structure from r²SCAN+rVV10", "program": "dft", "known_error": "In our tests of HSE06 on 19 crystals without moments, the electronic permittivity was typically 2% from the measured one, and at worst 35% too low."}, "notes": ["The indices and the reflectance, at normal incidence, hold well below the gap and above the vibrations, and the polarisability is by Clausius and Mossotti's relation. A single permittivity is a mean over directions, and the single index and the reflectance follow from the mean electronic permittivity. The principal indices are listed lowest first, and the birefringence is their spread.", "Tensors have x along a and y in the plane of a and b, and a Born tensor is that of the atom at its site's listed position, with a row for each direction of the field. An element's sites are numbered in the structure's order.", "The structure's stability wasn't tested in HSE06.", "The values leave out spin–orbit coupling.", "The remaining notes are on the crystal's structure and ground state.", "The gap in r²SCAN+rVV10 is typically 20 to 30% too narrow, by our tests."], "caution": "Some of these results are doubtful; see the notes after them.", "values": {"electronic_permittivity": 9.19, "refractive_index": 3.03, "principal_refractive_indices": [3.01, 3.042, 3.042], "birefringence": 0.032, "reflectance_below_the_gap": 0.254, "electronic_polarisability_Å3_per_formula_unit": 149, "electronic_permittivity_tensor": [[9.25, 0, 0], [0, 9.25, 0], [0, 0, 9.06]], "born_charges_e": [{"site": "Sr1", "mean": 2.09, "tensor": [[1.89, -0.02, 0], [0.02, 1.89, 0], [0, 0, 2.5]]}, {"site": "Sr2", "mean": 2.15, "tensor": [[1.85, -0.03, 0], [0.03, 1.85, 0], [0, 0, 2.75]]}, {"site": "Sr3", "mean": 2.41, "tensor": [[2.75, -0.43, 0.3], [0.15, 2.46, -0.14], [0.11, -0.11, 2.02]]}, {"site": "Sr4", "mean": 2.32, "tensor": [[2.48, 0.33, -0.19], [-0.19, 2.37, 0.04], [0.03, -0.06, 2.12]]}, {"site": "Sr5", "mean": 2.43, "tensor": [[2.74, 0.52, 0.19], [0.31, 2.28, 0.29], [-0.02, 0.2, 2.27]]}, {"site": "Sr6", "mean": 2.52, "tensor": [[2.64, 0.26, 0.38], [0.29, 2.4, 0.2], [0.15, -0.02, 2.5]]}, {"site": "Sn1", "mean": 1.3, "tensor": [[1.64, 0.12, 0], [-0.12, 1.64, 0], [0, 0, 0.6]]}, {"site": "Sn2", "mean": 2.37, "tensor": [[2.04, 0.12, 0], [-0.12, 2.04, 0], [0, 0, 3.04]]}, {"site": "Sn3", "mean": 1.39, "tensor": [[1.81, 0.01, 0], [-0.01, 1.81, 0], [0, 0, 0.54]]}, {"site": "As1", "mean": -3.43, "tensor": [[-3.63, -0.02, -0.05], [-0.02, -3.34, 0.32], [-0.1, 0.03, -3.32]]}, {"site": "As2", "mean": -3.01, "tensor": [[-2.78, -0.38, -0.01], [-0.34, -3.35, -0.35], [-0.09, -0.09, -2.9]]}, {"site": "As3", "mean": -3.06, "tensor": [[-3.66, -0.09, 0.22], [0, -2.51, 0.06], [0.34, -0.04, -2.99]]}, {"site": "As4", "mean": -3.29, "tensor": [[-3.06, -0.58, 0.27], [-0.46, -3.95, 0.46], [0.21, 0.29, -2.85]]}]}, "structure": {"cell": {"a": 13.058, "c": 17.267}, "sites": [["Sr", "3a", 0, 0, 0], ["Sr", "3a", 0, 0, 0.2139], ["Sr", "9b", 0.0423, 0.4435, 0.8244], ["Sr", "9b", 0.046, 0.5951, 0.5825], ["Sr", "9b", 0.0476, 0.5972, 0.0881], ["Sr", "9b", 0.0721, 0.4771, 0.3423], ["Sn", "3a", 0, 0, 0.4011], ["Sn", "3a", 0, 0, 0.5653], ["Sn", "3a", 0, 0, 0.792], ["As", "9b", 0.1605, 0.7094, 0.768], ["As", "9b", 0.1671, 0.4629, 0.0086], ["As", "9b", 0.1694, 0.7205, 0.2627], ["As", "9b", 0.1705, 0.4564, 0.5278]], "relaxed_in": "r²SCAN+rVV10", "starting_structure": "a calculated one from the Materials Project"}, "ground_state": {"method": "r²SCAN+rVV10", "program": "dft", "energy_above_hull_meV_per_atom": 0, "magnetic_order": "none"}, "notes_on_the_results": {"notes": ["Where the gap without exact exchange is narrow or closed, as it is here, HSE06's electronic permittivity can be far off."]}, "run_times": {"this_property": ["HSE06 single point (29 atoms, 3×3×3 k-mesh): 2.9 min on 16 vCPUs (Intel Xeon).", "HSE06 DFPT permittivity and Born charges with their ground state (29 atoms, 3×3×3 k-mesh, further k-points of its own for the field's response): 19 min on 32 vCPUs (AMD EPYC).", "Together these used 11 vCPU-hours."]}}